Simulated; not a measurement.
{"formula": "Pd7P3", "space_group": "R-3", "property": "orbital make-up of the electronic states", "method": {"name": "r²SCAN, with Löwdin's projections of the states", "program": "our DFT code", "known_error": "In our tests on 61 crystals, our DFT code and VASP agreed within 0.05 eV on a centre and 1 point on a share nine times in ten, but another choice of orbitals often changes a share by 10 to 60% of itself, and typically moves a centre by 0.1 eV, or by 0.3 for an early metal's d and 0.7 for a metal's p."}, "notes": ["Our DFT code projects the states on free atoms' orbitals, made orthogonal by Löwdin's method, and our own script averages over energy, so counts and shares are approximate.", "A shell's centre is the mean energy of the middle 80% of its filled states, over all its element's atoms, and its marks are the means around their 10% and 90% points. Its count includes its share of the bonds, so a formally empty shell has one too.", "Energies are from the Fermi level, and states are counted down to −12 eV, or −17 for P 3p. A shell may have gaps between its marks, so its centre is a mean and needn't be a level. Weight in a distant band can pull a mark far out, and the centre too.", "Densities of states are of both spins, and are converged to about 5%, except beside narrow peaks and in dips. Those at the Fermi level are averaged over about 0.1 eV, so beside a steep edge they take in its tail.", "The rest of the states lies in shells that aren't named, such as most elements' outer s, or in no orbital, as between the atoms. Most metals' empty p shells aren't projected on, so their neighbours' counts and shares take in part of that weight."], "structure": {"cell": {"a": 11.983, "c": 7.127}, "sites": [["Pd", "6c", 0, 0, 0.1987], ["Pd", "18f", 0.0306, 0.2364, 0.3819], ["Pd", "18f", 0.072, 0.5735, 0.6516], ["P", "18f", 0.0089, 0.1931, 0.7177]], "relaxed_in": "r²SCAN", "starting_structure": "a measured one from the Crystallography Open Database"}, "values": {"filled_shells": {"Pd 4d": {"electrons_per_atom": 9.1, "centre_eV": -3.51, "lower_mark_eV": -5.9, "upper_mark_eV": -1.6}, "P 3p": {"electrons_per_atom": 3.5, "centre_eV": -5.32, "lower_mark_eV": -7.2, "upper_mark_eV": -0.9}}, "states_at_the_fermi_level_per_eV_per_atom": 0.35, "mean_states_per_eV_per_atom_in_ranges_from_the_fermi_level": {"−1.5 to 0 eV": 0.47, "−0.3 to 0 eV": 0.42, "0 to 0.3 eV": 0.25, "0 to 1.5 eV": 0.37}, "shares_at_the_fermi_level_percent": {"Pd 4d": 50, "P 3p": 34, "the rest": 15}, "states_at_the_fermi_level_per_eV_per_atom_of_its_element": {"Pd 4d": 0.25, "P 3p": 0.4}}, "ground_state": {"method": "r²SCAN", "program": "our DFT code", "energy_above_hull_meV_per_atom": 5, "magnetic_order": "none"}, "notes_on_the_results": {"notes": ["Within 1.5 eV of the Fermi level the density of states, per eV and atom and averaged over about 0.1 eV, is highest (0.71) at the lower end of that range. Within 1.5 eV of the Fermi level it is lowest (0.22) at +0.25 eV.", "The remaining notes are on the crystal's structure and ground state.", "The crystal's relaxation began in space group R3 with 20 atoms in the primitive cell, and ended within 0.03 Å of the higher symmetry of space group R-3."]}, "run_times": {"this_property": ["Our DFT code, r²SCAN single point with density of states (20 atoms, 6×6×6 k-mesh, 11×11×11 k-mesh for the density of states): 79 s on 16 vCPUs (AMD EPYC)."]}}